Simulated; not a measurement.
{"formula": "NaErS2", "space_group": "R-3m", "property": "point defect", "of": {"defect": "P on S's site"}, "method": {"name": "HSE06 supercell at one k-point, with the atoms held where r²SCAN left them after a search in PBEsol, and corrected for its size", "program": "VASP 6.6.1, with our DFT code for the band gap and the permittivities, and pydefect 0.10.1 for the correction"}, "notes": ["Charges from +3 to −1 were calculated, in a supercell of 48 atoms whose images lie 10.5 Å apart. There, at one mean-value k-point, away from Γ, VASP relaxed 18 defect structures with PBEsol, and then, with r²SCAN, the best at each charge that the defect held. A relaxation stops, often at its first step in the second functional, once it is predicted to gain under 4 meV more in the first or 8 meV in the second, and that gain is counted. One that runs out of steps may have up to 50 meV left. The size correction (after Kumagai and Oba) uses a static permittivity of 8.4 to 14.3 by axis.", "Only the nearest neighbours are listed, so longer bonds may be left out.", "The remaining notes are on the crystal's structure and ground state.", "Er is calculated as trivalent, with its 4f electrons held in the core, so their moment and levels are left out. Its PAW file is pslibrary's, regenerated with an added f projector that was set by agreement with VASP.", "The gap in r²SCAN is usually too narrow, but the 4f levels that are left out, above all Pr's and Tb's, can really lie inside a wide gap, and make the real one narrower still."], "caution": "Some of these results are doubtful; see the notes after them.", "structure": {"cell": {"a": 3.931, "c": 19.821}, "sites": [["Na", "3a", 0, 0, 0], ["Er", "3b", 0, 0, 0.5], ["S", "6c", 0, 0, 0.2421]], "relaxed_in": "r²SCAN", "starting_structure": "a measured one from the Crystallography Open Database"}, "values": {"host_band_gap_eV": 3.25, "stable_charges": [2, 0, -1], "further_charges_may_be_stable": true, "transition_levels": [{"charges": "+2/0", "above_valence_band_eV": 0.67, "below_conduction_band_eV": 2.59}, {"charges": "0/-1", "above_valence_band_eV": 1.22, "below_conduction_band_eV": 2.03}]}, "ground_state": {"method": "r²SCAN", "program": "our DFT code", "energy_above_hull_meV_per_atom": 0, "magnetic_order_without_4f_moments": "none"}, "notes_on_the_results": {"notes": ["VASP then ran HSE06 on five of the defect's structures and on the perfect cell, with the atoms held. Those are the states that were stable in r²SCAN or might become so, and the hybrid hasn't tested any other charge. The valence-band top is the perfect cell's highest level, moved by r²SCAN's step from its k-point to the true top, and the gap of 3.3 eV is HSE06's by our DFT code. The 4f electrons of Er are held in the core, so any band edge, level or trapping that they would bring is left out.", "As the Fermi level rises through the gap, the defect's charge goes from +2 to 0, then −1. (+2/0) lies 0.67 eV above the valence-band top and 2.59 eV below the conduction-band bottom. It takes more than one electron at once, but there the charge +1 lies 0.07 eV higher, so near that a negative U isn't shown. (0/−1) lies 1.22 eV above the valence-band top and 2.03 eV below the conduction-band bottom.", "Counting from the valence-band top, the study from r²SCAN's energies, in the same gap, has (+2/+1) at 0.47 eV; (+1/0) at 0.64 eV; (0/−1) at 1.24 eV.", "At a charge of −1, it has 3 Er at 2.68 Å and 3 Na at 2.84 Å, where S had 3 Er at 2.72 Å and 3 Na at 2.90 Å. At a charge of 0, with one unpaired electron and 58% of the atoms' spin on one P, it has 3 Er at 2.75 Å and 3 Na at 2.91 to 2.94 Å, where S had 3 Er at 2.72 Å and 3 Na at 2.90 Å. At a charge of +2, with one unpaired electron and 54% of the atoms' spin on one P, it has 1 S at 2.21 Å, 2 Er at 2.66 Å and 1 Na at 3.09 Å, where S had 3 Er at 2.72 Å and 3 Na at 2.90 Å (of which 2 Na are now 3.70 Å away and 1 Er is now 3.07 Å away), and lies 0.8 Å off the site, and one S atom has moved 0.7 Å towards the defect's site.", "In r²SCAN another spin lay about as low at a charge of +1. The hybrid wasn't run with that spin, so such a charge may be more stable than it seems here.", "HSE06 often makes so wide a gap too narrow, by a few tenths of an eV or, in the widest, by over 2 eV, so levels may lie further from one edge or both than is given, and one just inside the true gap may be missed.", "The remaining notes are on the crystal's structure and ground state.", "Learned potentials relaxed some other structures of this formula and put them higher, and DFT didn't calculate them, so one may still be lower."], "on_the_method": {"known_error": "Only two deep acceptors' levels were checked, which were 0.06 and 0.13 eV deeper than measured."}}, "run_times": {"this_property": ["Our DFT code, r²SCAN single point (4 atoms, 108 k-points): 6 s on 4 vCPUs (Intel Xeon).", "Our DFT code, HSE06 single point with band energies (4 atoms, 108 k-points, bands at 1 k-point): 15 s on 16 vCPUs (Intel Xeon).", "Our DFT code, r²SCAN single point with band energies (4 atoms, 256 k-points, bands at 4 k-points): 7 s on 4 vCPUs (Intel Xeon).", "Our DFT code, r²SCAN DFPT Γ-point phonons, permittivity and Born charges with their ground state (4 atoms, 108 k-points, 256-point k-mesh for the field's response in a reduced basis, 400-point k-mesh for the sum of the electric susceptibility): 86 s on 4 vCPUs (AMD EPYC).", "pydefect, finite-size charge corrections, 24 runs: 1 to 3 s each on 4 vCPUs (AMD EPYC), summing to 59 s.", "Its runs, timed or not, include those on the perfect crystal, and the semilocal search for the defect's structures."]}}